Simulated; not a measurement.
{"material": "amorphous P₂Si₂O₉ on Ge", "family": "amorphous insulators on silicon, germanium and other cubic channels", "design": {"channel": "Ge", "host": "Si", "guest": "P", "share": 0.5, "nitrogen": 0}, "what": "one periodic stack of amorphous P₂Si₂O₉ and Ge(001), with two interfaces", "formula": "Ge88O115P22Si22", "method": "A stack is periodic, with two abrupt interfaces on Ge(001), and has no native oxide, interlayer, hydrogen or fixed charge. The insulator has just enough extra anions to take the electrons of the faces' cut bonds. The insulator was melted and quenched between the faces by the learned potential PET-MAD, with every mass set to 25 u, under restraints that keep the channel whole, its back bonds free of anions, the anions apart and the film unpolarised. Then r²SCAN relaxed it for up to about eight steps at one k-point, with the channel's inner planes held, and lined up the two sides by the potentials at their atoms. The insulator's edges are medians over 6 cells of the glass alone, which PET-MAD quenched and r²SCAN relaxed. They are from PBE0 with 1/ε∞ of exact exchange, in one snapshot of PET-MAD's zero-point and 300 K vibrations. The channel's edges are HSE06's at r²SCAN's lattice, with the valence edge raised as spin–orbit coupling raises r²SCAN's. The code is our DFT code, but for the channel's lattice and spin–orbit shift and the glass's ε∞, which are VASP's.", "check_against_measurements": {"summary": "This method failed its check, against internal photoemission from one group on 12 channels and photoemission from seven groups on silicon. Between channels, a change in the insulator's conduction edge over the channel's valence edge was 0.68 eV off (root mean square), where 0.5 was allowed and predicting no change gives 0.70. A change of insulator was 0.69 eV off for electrons, against 0.64, and 0.87 for holes, against 0.92. Without silica, both were about twice as far off as predicting no change. Against internal photoemission, the conduction edges of insulators other than silica lay 0.5 eV too low on silicon, on average, and 0.5 eV too high on germanium. Barriers for holes were 0.7 eV too high on average, and Al₂O₃'s and HfO₂'s on silicon 0.9 to 2.3 eV too high. Nine of the alloy channels weren't compared, SiGe among them. The channel's gap, which the barrier for electrons subtracts, is unchecked, as are the density, the permittivity and the bonds.", "properties": {}}, "caveats": ["The potential feels no long-range field, and it sets where the ions near the interface end up, and so the interface's dipole. Melting eight pairs again in r²SCAN moved their mean barriers by up to 0.7 eV, and the standard errors leave that out.", "A stack has a gap if r²SCAN gives it over 0.3 eV at its one k-point. The others are averaged in, and the mean is unsound if they are the majority.", "By our own rule, a cell is partly crystallised if its cations' strongest Bragg peak is over half a perfect crystal's. Glassy ones have 0.15 to 0.4 of it, and some lie between.", "The hybrid's gaps of these glasses can miss those of real films by about 2 eV either way. Silica's is 9.9 eV against a measured 8.9 (Afanas'ev and Stesmans, 2000)."], "this_stack": {"electron_barrier_ev": 5.234, "hole_barrier_ev": 3.352, "r2scan_gap_at_one_k_point_ev": 0.046}, "mean_of_all_stacks": {"electron_barrier_ev": 4.149, "hole_barrier_ev": 4.437, "percent_with_a_gap": 70.0}, "partly_crystallised": false, "strongest_bragg_peak_of_the_cations": 0.222, "mean_atom_of_the_channel_faces": {"bonds_to_insulator_anions": 2.188, "bonds_to_insulator_cations": 0.0, "bonds_along_the_face": 0.0, "share_with_under_four_bonds": 0.062}, "largest_force_left_ev_angstrom": 0.1, "quench_ps": 13.8, "structure_from_learned_potential": {"lattice_angstrom": [[11.361, 0.0, 0.0], [0.0, 11.361, 0.0], [0.0, 0.0, 36.938]], "sites_fractional": [["Ge", 0.9848, 0.0224, 0.3936], ["Ge", 0.2224, 0.2149, 0.3939], ["Ge", 0.024, 0.5274, 0.3771], ["Ge", 0.2269, 0.744, 0.3841], ["Ge", 0.4914, 0.9944, 0.3661], ["Ge", 0.7499, 0.2642, 0.3943], ["Ge", 0.5267, 0.5307, 0.3851], ["Ge", 0.7472, 0.7258, 0.3849], ["Ge", 0.1354, 0.3664, 0.3495], ["Ge", 0.3582, 0.1393, 0.3441], ["Ge", 0.1076, 0.8896, 0.3488], ["Ge", 0.3767, 0.6336, 0.348], ["Ge", 0.6295, 0.3797, 0.3491], ["Ge", 0.8699, 0.1364, 0.3488], ["Ge", 0.6434, 0.8698, 0.3433], ["Ge", 0.8783, 0.6284, 0.3414], ["Ge", 0.0014, 0.2535, 0.3095], ["Ge", 0.2445, 0.9969, 0.3079], ["Ge", 0.0035, 0.7575, 0.3068], ["Ge", 0.2534, 0.4998, 0.3099], ["Ge", 0.5018, 0.2561, 0.3089], ["Ge", 0.7564, 0.0073, 0.3075], ["Ge", 0.502, 0.752, 0.3078], ["Ge", 0.7496, 0.4986, 0.3075], ["Ge", 0.125, 0.125, 0.2691], ["Ge", 0.375, 0.375, 0.2691], ["Ge", 0.125, 0.625, 0.2691], ["Ge", 0.375, 0.875, 0.2691], ["Ge", 0.625, 0.125, 0.2691], ["Ge", 0.875, 0.375, 0.2691], ["Ge", 0.625, 0.625, 0.2691], ["Ge", 0.875, 0.875, 0.2691], ["Ge", 0.0, 0.0, 0.2307], ["Ge", 0.25, 0.25, 0.2307], ["Ge", 0.0, 0.5, 0.2307], ["Ge", 0.25, 0.75, 0.2307], ["Ge", 0.5, 0.0, 0.2307], ["Ge", 0.75, 0.25, 0.2307], ["Ge", 0.5, 0.5, 0.2307], ["Ge", 0.75, 0.75, 0.2307], ["Ge", 0.125, 0.375, 0.1922], ["Ge", 0.375, 0.125, 0.1922], ["Ge", 0.125, 0.875, 0.1922], ["Ge", 0.375, 0.625, 0.1922], ["Ge", 0.625, 0.375, 0.1922], ["Ge", 0.875, 0.125, 0.1922], ["Ge", 0.625, 0.875, 0.1922], ["Ge", 0.875, 0.625, 0.1922], ["Ge", 0.0, 0.25, 0.1538], ["Ge", 0.25, 0.0, 0.1538], ["Ge", 0.0, 0.75, 0.1538], ["Ge", 0.25, 0.5, 0.1538], ["Ge", 0.5, 0.25, 0.1538], ["Ge", 0.75, 0.0, 0.1538], ["Ge", 0.5, 0.75, 0.1538], ["Ge", 0.75, 0.5, 0.1538], ["Ge", 0.125, 0.125, 0.1153], ["Ge", 0.375, 0.375, 0.1153], ["Ge", 0.125, 0.625, 0.1153], ["Ge", 0.375, 0.875, 0.1153], ["Ge", 0.625, 0.125, 0.1153], ["Ge", 0.875, 0.375, 0.1153], ["Ge", 0.625, 0.625, 0.1153], ["Ge", 0.875, 0.875, 0.1153], ["Ge", 0.0045, 0.9968, 0.0749], ["Ge", 0.25, 0.2504, 0.0763], ["Ge", 0.0044, 0.4975, 0.0751], ["Ge", 0.2521, 0.7492, 0.0757], ["Ge", 0.5044, 0.9973, 0.0775], ["Ge", 0.7606, 0.2455, 0.0738], ["Ge", 0.5151, 0.4885, 0.0778], ["Ge", 0.7575, 0.7412, 0.0779], ["Ge", 0.1296, 0.3726, 0.0346], ["Ge", 0.3814, 0.1229, 0.0407], ["Ge", 0.1258, 0.8667, 0.034], ["Ge", 0.3882, 0.6178, 0.0445], ["Ge", 0.656, 0.3867, 0.0334], ["Ge", 0.8941, 0.1292, 0.033], ["Ge", 0.634, 0.8717, 0.0422], ["Ge", 0.8545, 0.5963, 0.037], ["Ge", 0.0531, 0.2202, 0.9873], ["Ge", 0.2511, 0.0125, 0.9989], ["Ge", 0.9676, 0.7469, 0.0003], ["Ge", 0.2892, 0.4888, 0.0017], ["Ge", 0.4928, 0.2705, 0.0053], ["Ge", 0.7798, 0.9672, 0.0037], ["Ge", 0.5301, 0.7236, 0.0069], ["Ge", 0.7043, 0.5163, 0.9699], ["O", 0.4254, 0.9793, 0.6621], ["O", 0.5338, 0.4165, 0.7699], ["O", 0.9607, 0.244, 0.5627], ["Si", 0.7232, 0.0263, 0.5126], ["O", 0.031, 0.3324, 0.4492], ["Si", 0.917, 0.4208, 0.447], ["O", 0.4157, 0.6558, 0.8301], ["O", 0.6712, 0.1316, 0.4862], ["O", 0.4584, 0.751, 0.9655], ["P", 0.666, 0.7269, 0.8289], ["Si", 0.2418, 0.8474, 0.5844], ["O", 0.2595, 0.5239, 0.5326], ["O", 0.2806, 0.59, 0.9648], ["P", 0.3847, 0.4684, 0.519], ["O", 0.068, 0.1613, 0.3913], ["P", 0.3418, 0.6088, 0.8015], ["O", 0.2795, 0.7741, 0.9224], ["O", 0.0686, 0.628, 0.5116], ["O", 0.2576, 0.1125, 0.4293], ["O", 0.4811, 0.4789, 0.429], ["O", 0.774, 0.1697, 0.6045], ["O", 0.8098, 0.7445, 0.8427], ["O", 0.5018, 0.2879, 0.4617], ["O", 0.3532, 0.4047, 0.7293], ["O", 0.9819, 0.4736, 0.5505], ["O", 0.1835, 0.1401, 0.9816], ["O", 0.6335, 0.904, 0.4334], ["O", 0.577, 0.4996, 0.9398], ["O", 0.2362, 0.9366, 0.4751], ["P", 0.5507, 0.1968, 0.9245], ["Si", 0.2425, 0.0037, 0.855], ["O", 0.6321, 0.9889, 0.543], ["O", 0.3079, 0.0701, 0.8214], ["O", 0.8813, 0.3003, 0.9162], ["O", 0.8559, 0.6497, 0.5311], ["Si", 0.0112, 0.365, 0.9172], ["P", 0.9474, 0.0278, 0.692], ["O", 0.6333, 0.6327, 0.4009], ["O", 0.3269, 0.4672, 0.7981], ["O", 0.3762, 0.0788, 0.5872], ["O", 0.6575, 0.3714, 0.6042], ["O", 0.7462, 0.2831, 0.5453], ["Si", 0.3033, 0.2675, 0.7255], ["O", 0.218, 0.132, 0.537], ["O", 0.3561, 0.8335, 0.6134], ["Si", 0.1618, 0.0358, 0.4513], ["O", 0.0186, 0.7464, 0.8285], ["O", 0.1387, 0.9136, 0.6058], ["O", 0.6316, 0.576, 0.8769], ["O", 0.062, 0.3125, 0.6515], ["O", 0.0684, 0.3415, 0.9564], ["O", 0.3173, 0.9615, 0.8909], ["Si", 0.1985, 0.6501, 0.5294], ["O", 0.2827, 0.9231, 0.5497], ["O", 0.0772, 0.9528, 0.4272], ["P", 0.6855, 0.2541, 0.591], ["O", 0.5784, 0.065, 0.9127], ["Si", 0.3219, 0.0399, 0.6882], ["P", 0.3165, 0.0618, 0.5497], ["O", 0.1387, 0.3562, 0.5901], ["O", 0.5728, 0.1856, 0.577], ["O", 0.258, 0.7613, 0.4328], ["O", 0.9814, 0.1577, 0.6984], ["P", 0.6979, 0.9979, 0.9232], ["O", 0.1698, 0.2734, 0.7135], ["O", 0.1244, 0.9309, 0.9269], ["O", 0.8026, 0.3444, 0.4331], ["O", 0.9273, 0.546, 0.8429], ["P", 0.5384, 0.5338, 0.9008], ["O", 0.1127, 0.3247, 0.5159], ["Si", 0.4968, 0.9284, 0.4404], ["P", 0.6304, 0.8053, 0.6829], ["O", 0.0082, 0.6808, 0.9564], ["O", 0.7787, 0.2289, 0.974], ["O", 0.2163, 0.6647, 0.8015], ["O", 0.9627, 0.3909, 0.7129], ["O", 0.2966, 0.3852, 0.9254], ["O", 0.6381, 0.1765, 0.4153], ["Si", 0.7759, 0.9059, 0.4427], ["O", 0.8496, 0.0086, 0.4219], ["O", 0.298, 0.3066, 0.8616], ["O", 0.3389, 0.3221, 0.414], ["O", 0.5404, 0.8013, 0.648], ["O", 0.5788, 0.8678, 0.7132], ["O", 0.1149, 0.1493, 0.6099], ["P", 0.9224, 0.6721, 0.8487], ["O", 0.2023, 0.7218, 0.5675], ["O", 0.0769, 0.3242, 0.8812], ["Si", 0.5243, 0.0567, 0.5669], ["O", 0.3304, 0.4188, 0.4756], ["O", 0.3967, 0.6049, 0.7604], ["O", 0.9469, 0.7033, 0.8924], ["Si", 0.141, 0.7867, 0.8096], ["Si", 0.2324, 0.1515, 0.7925], ["O", 0.1492, 0.2432, 0.8148], ["P", 0.2948, 0.8161, 0.4684], ["P", 0.1597, 0.2744, 0.6245], ["P", 0.4617, 0.8998, 0.6306], ["O", 0.3213, 0.2203, 0.7667], ["O", 0.4077, 0.3589, 0.5382], ["O", 0.966, 0.1357, 0.9532], ["O", 0.4726, 0.4215, 0.8828], ["P", 0.9453, 0.5661, 0.5205], ["O", 0.1915, 0.8826, 0.8378], ["O", 0.733, 0.736, 0.6741], ["O", 0.1589, 0.109, 0.871], ["O", 0.2771, 0.959, 0.7223], ["O", 0.0418, 0.9548, 0.715], ["O", 0.6869, 0.9929, 0.9651], ["O", 0.1333, 0.6247, 0.3924], ["P", 0.4097, 0.3752, 0.4454], ["O", 0.6418, 0.2805, 0.9143], ["O", 0.4818, 0.0621, 0.4529], ["O", 0.4298, 0.8379, 0.4685], ["O", 0.9108, 0.4904, 0.4859], ["O", 0.427, 0.9106, 0.4021], ["O", 0.7154, 0.891, 0.9027], ["O", 0.7957, 0.0972, 0.9154], ["Si", 0.0384, 0.2928, 0.6959], ["O", 0.6593, 0.6457, 0.9944], ["P", 0.3683, 0.3403, 0.8959], ["P", 0.4171, 0.4612, 0.7627], ["O", 0.6706, 0.655, 0.7962], ["P", 0.9359, 0.6223, 0.9261], ["O", 0.3696, 0.1665, 0.7011], ["O", 0.437, 0.0601, 0.5286], ["O", 0.9981, 0.5074, 0.9153], ["Si", 0.1496, 0.9555, 0.7435], ["O", 0.8164, 0.7807, 0.4247], ["O", 0.8392, 0.0804, 0.5343], ["O", 0.5142, 0.1854, 0.9647], ["O", 0.9034, 0.248, 0.4988], ["O", 0.266, 0.7342, 0.4993], ["O", 0.4307, 0.2161, 0.9034], ["O", 0.3993, 0.3848, 0.9909], ["O", 0.4632, 0.5655, 0.509], ["O", 0.94, 0.5196, 0.417], ["O", 0.8753, 0.8608, 0.9846], ["Si", 0.3641, 0.6777, 0.9418], ["Si", 0.043, 0.2522, 0.4853], ["O", 0.2801, 0.278, 0.6377], ["O", 0.4313, 0.6172, 0.9077], ["O", 0.541, 0.9553, 0.6023], ["P", 0.857, 0.2144, 0.5376], ["P", 0.8481, 0.1948, 0.9416], ["O", 0.8267, 0.9925, 0.6988], ["Si", 0.1654, 0.2459, 0.858], ["O", 0.9878, 0.9999, 0.6515], ["P", 0.251, 0.9087, 0.9252], ["O", 0.1442, 0.0695, 0.7694], ["O", 0.1331, 0.8418, 0.7695], ["O", 0.7767, 0.9245, 0.4863], ["O", 0.3231, 0.9575, 0.9585], ["Si", 0.5777, 0.1671, 0.4554], ["O", 0.211, 0.0401, 0.662], ["O", 0.8092, 0.5986, 0.9373], ["Si", 0.0563, 0.3513, 0.5552], ["Si", 0.1119, 0.0256, 0.6318], ["O", 0.0843, 0.1212, 0.4764]]}, "structure_after_r2scan": {"lattice_angstrom": [[11.361, 0.0, 0.0], [0.0, 11.361, 0.0], [0.0, 0.0, 36.938]], "sites_fractional": [["Ge", 0.9812, 0.018, 0.3936], ["Ge", 0.2206, 0.2085, 0.3938], ["Ge", 0.0222, 0.5224, 0.3772], ["Ge", 0.2221, 0.7398, 0.3837], ["Ge", 0.4891, 0.9853, 0.3659], ["Ge", 0.7439, 0.261, 0.3942], ["Ge", 0.5234, 0.5295, 0.3854], ["Ge", 0.7455, 0.7218, 0.3863], ["Ge", 0.1352, 0.3635, 0.3502], ["Ge", 0.3567, 0.1327, 0.3452], ["Ge", 0.1046, 0.8864, 0.3489], ["Ge", 0.3753, 0.6332, 0.3483], ["Ge", 0.6249, 0.3781, 0.3494], ["Ge", 0.8686, 0.1362, 0.3493], ["Ge", 0.6476, 0.868, 0.3445], ["Ge", 0.8766, 0.6256, 0.3425], ["Ge", 0.0008, 0.2532, 0.3096], ["Ge", 0.2421, 0.9933, 0.3078], ["Ge", 0.001, 0.7547, 0.3069], ["Ge", 0.252, 0.4985, 0.3101], ["Ge", 0.4989, 0.2523, 0.3092], ["Ge", 0.7562, 0.0073, 0.3075], ["Ge", 0.5014, 0.7518, 0.3082], ["Ge", 0.7476, 0.497, 0.3077], ["Ge", 0.125, 0.125, 0.2691], ["Ge", 0.375, 0.375, 0.2691], ["Ge", 0.125, 0.625, 0.2691], ["Ge", 0.375, 0.875, 0.2691], ["Ge", 0.625, 0.125, 0.2691], ["Ge", 0.875, 0.375, 0.2691], ["Ge", 0.625, 0.625, 0.2691], ["Ge", 0.875, 0.875, 0.2691], ["Ge", 0.0, 0.0, 0.2307], ["Ge", 0.25, 0.25, 0.2307], ["Ge", 0.0, 0.5, 0.2307], ["Ge", 0.25, 0.75, 0.2307], ["Ge", 0.5, 0.0, 0.2307], ["Ge", 0.75, 0.25, 0.2307], ["Ge", 0.5, 0.5, 0.2307], ["Ge", 0.75, 0.75, 0.2307], ["Ge", 0.125, 0.375, 0.1922], ["Ge", 0.375, 0.125, 0.1922], ["Ge", 0.125, 0.875, 0.1922], ["Ge", 0.375, 0.625, 0.1922], ["Ge", 0.625, 0.375, 0.1922], ["Ge", 0.875, 0.125, 0.1922], ["Ge", 0.625, 0.875, 0.1922], ["Ge", 0.875, 0.625, 0.1922], ["Ge", 0.0, 0.25, 0.1538], ["Ge", 0.25, 0.0, 0.1538], ["Ge", 0.0, 0.75, 0.1538], ["Ge", 0.25, 0.5, 0.1538], ["Ge", 0.5, 0.25, 0.1538], ["Ge", 0.75, 0.0, 0.1538], ["Ge", 0.5, 0.75, 0.1538], ["Ge", 0.75, 0.5, 0.1538], ["Ge", 0.125, 0.125, 0.1153], ["Ge", 0.375, 0.375, 0.1153], ["Ge", 0.125, 0.625, 0.1153], ["Ge", 0.375, 0.875, 0.1153], ["Ge", 0.625, 0.125, 0.1153], ["Ge", 0.875, 0.375, 0.1153], ["Ge", 0.625, 0.625, 0.1153], ["Ge", 0.875, 0.875, 0.1153], ["Ge", 0.0023, 0.9952, 0.0753], ["Ge", 0.2455, 0.2522, 0.0772], ["Ge", 0.0008, 0.5002, 0.0759], ["Ge", 0.2476, 0.7515, 0.0762], ["Ge", 0.4999, 0.9991, 0.0783], ["Ge", 0.7597, 0.2481, 0.0733], ["Ge", 0.5136, 0.4916, 0.0768], ["Ge", 0.7534, 0.7429, 0.0772], ["Ge", 0.119, 0.3702, 0.0361], ["Ge", 0.3684, 0.1176, 0.0417], ["Ge", 0.116, 0.8619, 0.0328], ["Ge", 0.3789, 0.6172, 0.0449], ["Ge", 0.6444, 0.3809, 0.0299], ["Ge", 0.8865, 0.1246, 0.0343], ["Ge", 0.6207, 0.8698, 0.0418], ["Ge", 0.8463, 0.5914, 0.0376], ["Ge", 0.0319, 0.2229, 0.9902], ["Ge", 0.2334, 0.0147, 0.9994], ["Ge", 0.9492, 0.7434, 0.0005], ["Ge", 0.2763, 0.4834, 0.0048], ["Ge", 0.4755, 0.2647, 0.0071], ["Ge", 0.7657, 0.969, 0.0051], ["Ge", 0.5117, 0.725, 0.0059], ["Ge", 0.664, 0.5141, 0.97], ["O", 0.4054, 0.9604, 0.6651], ["O", 0.4863, 0.4081, 0.7635], ["O", 0.943, 0.244, 0.5641], ["Si", 0.7117, 0.0187, 0.5144], ["O", 0.0209, 0.3238, 0.4502], ["Si", 0.9111, 0.4167, 0.4469], ["O", 0.3737, 0.6499, 0.8255], ["O", 0.6595, 0.1235, 0.4877], ["O", 0.434, 0.7446, 0.965], ["P", 0.6203, 0.7121, 0.8226], ["Si", 0.231, 0.8371, 0.5836], ["O", 0.247, 0.5152, 0.5301], ["O", 0.2559, 0.5834, 0.9682], ["P", 0.3732, 0.4565, 0.5187], ["O", 0.0666, 0.1564, 0.3905], ["P", 0.2957, 0.5972, 0.7989], ["O", 0.2418, 0.7689, 0.9276], ["O", 0.0581, 0.6265, 0.5108], ["O", 0.2476, 0.1152, 0.4325], ["O", 0.4786, 0.4771, 0.4294], ["O", 0.7594, 0.1829, 0.6085], ["O", 0.7615, 0.7257, 0.8393], ["O", 0.5016, 0.2861, 0.4615], ["O", 0.2949, 0.3869, 0.7285], ["O", 0.9751, 0.4726, 0.5504], ["O", 0.1637, 0.1432, 0.9841], ["O", 0.628, 0.9007, 0.4347], ["O", 0.5385, 0.5002, 0.9405], ["O", 0.2273, 0.9316, 0.476], ["P", 0.5229, 0.1919, 0.9274], ["Si", 0.1989, 0.9853, 0.8553], ["O", 0.6221, 0.9792, 0.5451], ["O", 0.2652, 0.0516, 0.8219], ["O", 0.8525, 0.3073, 0.9201], ["O", 0.8444, 0.6446, 0.5304], ["Si", 0.9867, 0.363, 0.9193], ["P", 0.9146, 0.0091, 0.6874], ["O", 0.6295, 0.6308, 0.4014], ["O", 0.2866, 0.4549, 0.7973], ["O", 0.3628, 0.0724, 0.5867], ["O", 0.6294, 0.373, 0.6029], ["O", 0.7302, 0.2806, 0.5464], ["Si", 0.2622, 0.2445, 0.7254], ["O", 0.2084, 0.1177, 0.5348], ["O", 0.3404, 0.8246, 0.614], ["Si", 0.1527, 0.0326, 0.4526], ["O", 0.9724, 0.7301, 0.8285], ["O", 0.1234, 0.9029, 0.6031], ["O", 0.5874, 0.5714, 0.8764], ["O", 0.0305, 0.2925, 0.6507], ["O", 0.0409, 0.3463, 0.9592], ["O", 0.2757, 0.9458, 0.891], ["Si", 0.1894, 0.643, 0.528], ["O", 0.2765, 0.912, 0.5494], ["O", 0.0735, 0.9488, 0.4271], ["P", 0.6671, 0.2561, 0.5915], ["O", 0.5579, 0.0637, 0.9141], ["Si", 0.2953, 0.0202, 0.6894], ["P", 0.3075, 0.0511, 0.5487], ["O", 0.1209, 0.3487, 0.5918], ["O", 0.5626, 0.1763, 0.578], ["O", 0.2529, 0.7595, 0.4324], ["O", 0.9271, 0.1427, 0.695], ["P", 0.68, 0.0001, 0.9242], ["O", 0.1293, 0.2312, 0.7123], ["O", 0.0943, 0.9307, 0.9339], ["O", 0.7959, 0.3434, 0.4324], ["O", 0.8817, 0.5287, 0.8427], ["P", 0.4966, 0.5281, 0.9007], ["O", 0.0989, 0.313, 0.5174], ["Si", 0.4909, 0.9245, 0.4405], ["P", 0.608, 0.7735, 0.684], ["O", 0.9685, 0.6789, 0.9545], ["O", 0.7543, 0.2276, 0.977], ["O", 0.1684, 0.6485, 0.8014], ["O", 0.9394, 0.3735, 0.7135], ["O", 0.2621, 0.3722, 0.9276], ["O", 0.6364, 0.1702, 0.4159], ["Si", 0.7706, 0.902, 0.4439], ["O", 0.8444, 0.0017, 0.422], ["O", 0.2644, 0.2849, 0.8643], ["O", 0.343, 0.3164, 0.4125], ["O", 0.5256, 0.7873, 0.6478], ["O", 0.5547, 0.8317, 0.7148], ["O", 0.1025, 0.1384, 0.6087], ["P", 0.8736, 0.655, 0.8475], ["O", 0.1939, 0.711, 0.5666], ["O", 0.0463, 0.3096, 0.8839], ["Si", 0.5118, 0.0476, 0.5684], ["O", 0.3246, 0.411, 0.4742], ["O", 0.3404, 0.591, 0.7568], ["O", 0.8898, 0.689, 0.8916], ["Si", 0.0941, 0.7713, 0.8092], ["Si", 0.191, 0.1352, 0.7934], ["O", 0.1126, 0.2291, 0.8165], ["P", 0.2874, 0.8128, 0.4684], ["P", 0.1367, 0.2634, 0.6256], ["P", 0.4461, 0.8878, 0.6323], ["O", 0.2794, 0.2032, 0.7672], ["O", 0.3886, 0.346, 0.538], ["O", 0.944, 0.1406, 0.9547], ["O", 0.4336, 0.4123, 0.8842], ["P", 0.936, 0.5633, 0.52], ["O", 0.145, 0.8652, 0.8383], ["O", 0.7052, 0.6962, 0.676], ["O", 0.1166, 0.0912, 0.8717], ["O", 0.2415, 0.9432, 0.7232], ["O", 0.0097, 0.9474, 0.7128], ["O", 0.6715, 0.9914, 0.9661], ["O", 0.1325, 0.6184, 0.3926], ["P", 0.408, 0.3709, 0.4446], ["O", 0.6086, 0.2837, 0.9196], ["O", 0.474, 0.0597, 0.4515], ["O", 0.4224, 0.836, 0.4688], ["O", 0.9032, 0.4848, 0.4859], ["O", 0.4242, 0.9038, 0.4018], ["O", 0.7003, 0.8952, 0.903], ["O", 0.7726, 0.104, 0.917], ["Si", 0.0018, 0.2683, 0.6946], ["O", 0.6412, 0.6511, 0.9914], ["P", 0.3334, 0.3266, 0.8981], ["P", 0.3667, 0.4486, 0.7596], ["O", 0.6261, 0.6346, 0.7912], ["P", 0.9015, 0.6099, 0.9256], ["O", 0.3394, 0.1479, 0.7026], ["O", 0.4296, 0.0498, 0.5288], ["O", 0.9787, 0.5053, 0.9138], ["Si", 0.1115, 0.9421, 0.7433], ["O", 0.8107, 0.775, 0.4269], ["O", 0.8239, 0.078, 0.537], ["O", 0.487, 0.1725, 0.9674], ["O", 0.8884, 0.2425, 0.4999], ["O", 0.2593, 0.7274, 0.4985], ["O", 0.4024, 0.207, 0.9064], ["O", 0.386, 0.3811, 0.9919], ["O", 0.4562, 0.5517, 0.5106], ["O", 0.9393, 0.5151, 0.4174], ["O", 0.8596, 0.8609, 0.9867], ["Si", 0.3326, 0.6725, 0.9438], ["Si", 0.0288, 0.2434, 0.4863], ["O", 0.2528, 0.2726, 0.6418], ["O", 0.3881, 0.6095, 0.9079], ["O", 0.5247, 0.9499, 0.6051], ["P", 0.8411, 0.2122, 0.5386], ["P", 0.8251, 0.198, 0.9443], ["O", 0.7974, 0.9595, 0.691], ["Si", 0.1296, 0.2288, 0.8598], ["O", 0.968, 0.9899, 0.648], ["P", 0.219, 0.9048, 0.9282], ["O", 0.1025, 0.0539, 0.7702], ["O", 0.0887, 0.8282, 0.7691], ["O", 0.7711, 0.9212, 0.4876], ["O", 0.3017, 0.959, 0.9582], ["Si", 0.572, 0.1621, 0.4555], ["O", 0.1917, 0.0195, 0.6606], ["O", 0.7831, 0.5622, 0.9393], ["Si", 0.0424, 0.3471, 0.556], ["Si", 0.0948, 0.0126, 0.6297], ["O", 0.0663, 0.1113, 0.4773]]}, "definitions": "The barrier for holes is the channel's valence edge less the insulator's, and that for electrons is the insulator's conduction edge less the channel's. By our own rule, the glass's valence edge passes over one filled level for every 20 anions, which in oxides usually puts it 0.2 to 0.7 eV under the highest, and with nitrogen can put it further. Its conduction edge passes over up to as many empty levels that are spread over fewer than ten atoms.", "run_times": ["r²SCAN and HSE06 on the channel's crystal in our DFT code (8 atoms): 44 s on 16 vCPUs (Intel Xeon).", "melt, quench and vibrations of the glass with PET-MAD, 6 runs (117 atoms): 1,514 to 3,008 s each on 4 vCPUs (AMD EPYC, Intel Xeon).", "r²SCAN relaxation of the glass in our DFT code, 6 runs (117 atoms): 183 to 1,057 s each on 16 vCPUs (AMD EPYC).", "levels of the glass in our DFT code, once with HSE06 and twice with dielectric-dependent PBE0, 6 runs (117 atoms): 254 to 480 s each on 16 vCPUs (AMD EPYC).", "melt and quench of the insulator on the channel with PET-MAD, 10 runs (247 atoms): 1,294 to 3,708 s each on 16 vCPUs (AMD EPYC).", "r²SCAN relaxation of the stack in our DFT code, 10 runs (247 atoms): 324 to 929 s each on 16 vCPUs (AMD EPYC, Intel Xeon)."]}